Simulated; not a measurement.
{"formula": "V3O5F", "space_group": "C2/m", "property": "relaxed structure and formation energy", "method": {"name": "r²SCAN+U (U = 1 eV on V)", "program": "dft", "known_error": "On oxides and halides with a U in our tests, it missed measured formation enthalpies by 0.03 eV per atom and volumes by 1% on average. Its competing phases and elements may have used any of our builds. Put on one zero, their energies agreed within 0.13 meV per atom in nine of ten, but about one magnetic run in fifty ended in another state."}, "notes": ["A learned potential took the relaxation's first steps, and DFT finished it. No distortion of lower symmetry was looked for, except any that an order of spins or orbitals brings, so the crystal may be unstable against one.", "The hull is built from a list of measured and predicted phases of these elements, in the same method. Most of those were relaxed by a learned potential and then loosely by DFT, which in a few left the potential's cell as it was.", "The energies of the metals with a U, and of O₂, F₂ and Cl₂, each have a shift that is fitted to measured formation enthalpies.", "In our tests on fluorides of Cr and Co, the method favoured the metal's higher valence by about 0.2 eV per metal atom, which bears on the energy above the hull.", "A label such as V1 counts that element's sites, in the structure's order.", "The formation energy is relative to V's fitted energy, O₂'s fitted energy and F₂'s fitted energy.", "r²SCAN+U can choose the wrong magnetic order, or give one to a crystal that really has none."], "caution": "Some of these results are doubtful; see the notes after them.", "values": {"formation_energy_eV_per_atom": -2.589, "energy_above_hull_meV_per_atom": 21, "band_gap_eV": 0.0, "states_at_fermi_level_per_eV_per_atom": 0.21, "unenhanced_sommerfeld_coefficient_mJ_per_K2_per_mol_of_atoms": 0.5, "density_g_per_cm3": 4.57, "volume_Å3_per_atom": 10.17, "magnetic_order": "ferromagnetic", "kind_of_order_is_decided_in_this_method": true, "net_moment_μB_per_formula_unit": 4.0, "dimensions_of_bonding": 3, "is_polar": false, "nearest_neighbours_Å": {"V–O": 1.76, "V–F": 2.01}, "neighbours": {"V1": "4 O (2 at 1.91 and 2 at 2.00 Å) and 2 F at 2.01 Å [VO₄F₂ octahedron, angles 82 to 98°]", "V2": "6 O (2 at 1.93 and 4 at 1.97 Å) [VO₆ octahedron, angles 79 to 101°]", "V3 and V4": "5 O at 1.76 to 2.04 Å and 1 F at 2.04 to 2.15 Å [VO₅F octahedron, uneven bonds, angles 79 to 102°]", "O1 and O3": "3 V at 1.76 to 2.04 Å", "O2 and O4": "3 V at 1.89 to 2.00 Å", "F": "3 V (1 at 2.01, 1 at 2.04 and 1 at 2.15 Å)"}, "shortest_distances_of_other_pairs_Å": {"V–V": 2.98}, "lowest_mixture_of_other_formulas": [{"formula": "V2O3F", "space_group": "Imma", "share_of_atoms": 0.667, "formation_energy_eV_per_atom": -2.67, "structure_is_from": "the Materials Project"}, {"formula": "VO2", "space_group": "P2_1/c", "share_of_atoms": 0.333, "formation_energy_eV_per_atom": -2.465, "structure_is_from": "our own calculations"}], "energy_above_that_mixture_meV_per_atom": 13}, "structure": {"cell": {"a": 8.833, "b": 6.277, "c": 7.16, "beta": 112.73}, "sites": [["V", "2a", 0, 0, 0], ["V", "2c", 0, 0, 0.5], ["V", "4i", 0.3269, 0, 0.342], ["V", "4i", 0.3469, 0, 0.8133], ["O", "4g", 0, 0.3047, 0], ["O", "4i", 0.0998, 0, 0.3034], ["O", "4i", 0.4349, 0, 0.6305], ["O", "8j", 0.1685, 0.1993, 0.6728], ["F", "4i", 0.2364, 0, 0.0335]], "relaxed_in": "r²SCAN+U (U = 1 eV on V)", "before_relaxation": {"source": "a calculated one from the Materials Project", "space_group": "C2/m", "cell": {"a": 8.964, "b": 6.394, "c": 7.274, "beta": 112.48}, "sites": [["V", "2a", 0, 0, 0], ["V", "2c", 0, 0, 0.5], ["V", "4i", 0.3284, 0, 0.3425], ["V", "4i", 0.3458, 0, 0.8156], ["O", "4g", 0, 0.3073, 0], ["O", "4i", 0.1006, 0, 0.3041], ["O", "4i", 0.4359, 0, 0.6311], ["O", "8j", 0.168, 0.1984, 0.6715], ["F", "4i", 0.2377, 0, 0.0336]]}}, "notes_on_the_results": {"notes": ["The states at the Fermi level are averaged over about 0.1 eV. Its bands overlap so little that this average may be what gives it most of them, so they and the Sommerfeld coefficient are only rough.", "Through its 4 O and 2 F, V1 shares edges with 2 V, and corners with 8 V (V–O/F–V 129 to 131°). Through its 6 O, V2 shares edges with 2 V, and corners with 8 V (V–O–V 129 to 131°). Through their 5 O and 1 F, V3 and V4 each share edges with 2 V, and corners with 8 V (V–O/F–V 129 to 134°).", "The crystal lies 21 meV per atom above another structure of this formula, one from the Materials Project in space group Pmn2_1. That structure has a formation energy of −2.609 eV per atom and 10.2 Å³ per atom, and is listed with 18 atoms in its primitive cell. On its own mesh of k-points, that structure's gap is 0.3 eV in r²SCAN+U (a full calculation may find another magnetic order, and a gap that differs by about 1 eV).", "Occupations of the d shells' natural orbitals, out of 1 for each spin, with U = 1 eV on V: V1, majority 0.98, 0.85, 0.33, 0.19, 0.18 and minority 0.25, 0.17, 0.12, 0.08, 0.06; V2, majority 0.97, 0.39, 0.32, 0.28, 0.22 and minority 0.28, 0.27, 0.15, 0.14, 0.08; V3, majority 0.98, 0.55, 0.35, 0.24, 0.22 and minority 0.27, 0.22, 0.14, 0.12, 0.07; V4, majority 0.95, 0.38, 0.34, 0.30, 0.29 and minority 0.27, 0.26, 0.15 × 2, 0.09.", "The electrons with a U may settle in several states, and this is the lowest that a search found in this cell.", "It has no gap, as the valence and conduction bands overlap, by at least 0.16 eV.", "The crystal comes out as a metal with its U, which suits insulators: a U favours moments, and an order of charges or orbitals that would open a gap can be missed."]}, "run_times": {"relaxation_and_ground_state": ["The learned potential PET-OMat, first guess at the structure, which DFT may not use (18 atoms): 10 s on 4 vCPUs (Intel Xeon).", "r²SCAN+U single point, 5 runs (18 atoms): from 12 s (32 k-points, spin-polarised, light settings) to 36 s (48 k-points, spin-polarised) on 4 vCPUs (Intel Xeon), summing to 1.8 min.", "r²SCAN+U single point, 35 runs (spin-polarised): from 7 s (18 atoms, 144 k-points, light settings) to 2.8 min (36 atoms, 288 k-points) on 16 vCPUs, summing to 19 min.", "r²SCAN+U search for the lowest filling of the orbitals, 2 runs (18 atoms, 16 k-points, spin-polarised, light settings): 23 s to 2.4 min each on 4 vCPUs (Intel Xeon).", "r²SCAN+U relaxation, 5 runs (spin-polarised): from 36 s (18 atoms, 192 k-points, 6 steps) to 6.8 min (36 atoms, 120 k-points, 12 steps) on 16 vCPUs (Intel Xeon), summing to 11 min.", "r²SCAN+U single point with band energies, 4 runs (18 atoms, 576 k-points, spin-polarised): from 30 s (bands at 12 k-points) to 61 s (bands at 320 k-points) on 16 vCPUs (Intel Xeon), summing to 3.0 min.", "Together these used 9.0 vCPU-hours."]}}